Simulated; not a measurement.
{"formula": "CuFeAsO6", "space_group": "C2/c", "property": "relaxed structure and formation energy", "method": {"name": "r²SCAN+U (U = 3 eV on Cu and 2.5 eV on Fe)", "program": "dft", "known_error": "On oxides, oxysalts and halides of mono- and divalent Cu in our tests, each left out of the fit of its elements' energies, it missed measured formation enthalpies by 0.02 eV per atom on average. Its competing phases and elements may have used any of our builds. Put on one zero, their energies agreed within 0.13 meV per atom in nine of ten, but about one magnetic run in fifty ended in another state."}, "notes": ["A learned potential took the relaxation's first steps, and DFT finished it. No distortion of lower symmetry was looked for, except any that an order of spins or orbitals brings, so the crystal may be unstable against one.", "The hull is built from a list of measured and predicted phases of these elements, in the same method. Most of those were relaxed by a learned potential and then loosely by DFT, which in a few left the potential's cell as it was.", "The energies of the metals with a U, and of O₂, F₂ and Cl₂, each have a shift that is fitted to measured formation enthalpies.", "A label such as O1 counts that element's sites, in the structure's order.", "The formation energy is relative to Cu's fitted energy, Fe's fitted energy, black As (not its usual form) and O₂'s fitted energy.", "Our list of phases has no other structure of this formula, so none was compared.", "Its gap is called direct or indirect in the zone of the magnetic cell, which is twice as large as the crystal's primitive cell and folds its bands.", "In our tests on ten oxides and oxychlorides of divalent Cu, the gap in r²SCAN with a U missed measured ones by 0.4 eV on average, and was from 1.0 too narrow to 0.4 too wide.", "r²SCAN+U can choose the wrong magnetic order, or give one to a crystal that really has none.", "Where Cu is beyond divalent, the gap and the moments can be false: r²SCAN with a U gave both to LaCuO₃, whose films are paramagnetic metals (Wang et al., arXiv:2504.07369, 2025).", "With a U, an order of the d orbitals can distort a crystal far more than it really does."], "caution": "Some of these results are doubtful; see the notes after them.", "values": {"formation_energy_eV_per_atom": -1.084, "energy_above_hull_meV_per_atom": 140, "band_gap_eV": 1.31, "gap_is_direct": false, "least_direct_gap_eV": 1.34, "density_g_per_cm3": 5.43, "volume_Å3_per_atom": 9.87, "magnetic_order": "antiferromagnetic", "kind_of_order_is_decided_in_this_method": false, "net_moment_μB_per_formula_unit": 0.0, "dimensions_of_bonding": 3, "is_polar": false, "nearest_neighbours_Å": {"Fe–O": 1.81, "As–O": 1.82, "Cu–O": 2.0}, "neighbours": {"Cu": "6 O (2 at 2.00, 2 at 2.01 and 2 at 2.39 Å) [CuO₆ octahedron, uneven bonds]", "Fe": "6 O (2 at 1.81 and 4 at 1.87 Å) [FeO₆ octahedron, angles 81 to 95°]", "As": "6 O (2 at 1.82 and 4 at 1.83 Å) [AsO₆ octahedron, angles 82 to 95°]", "O1": "1 Fe at 1.81 Å, 1 As at 1.82 Å (Fe–O–As 97°) and 1 Cu at 2.39 Å", "O2": "1 As at 1.83 Å, 1 Fe at 1.87 Å and 1 Cu at 2.00 Å", "O3": "1 As at 1.83 Å, 1 Fe at 1.87 Å and 1 Cu at 2.01 Å"}, "shortest_distances_of_other_pairs_Å": {"Cu–Fe": 3.42}, "lowest_mixture_of_other_formulas": [{"formula": "Cu3(AsO4)2", "space_group": "P2_1/c", "share_of_atoms": 0.481, "formation_energy_eV_per_atom": -1.177, "structure_is_from": "the Materials Project"}, {"formula": "Fe4O3(AsO4)2", "space_group": "P-1", "share_of_atoms": 0.315, "formation_energy_eV_per_atom": -1.589, "structure_is_from": "the Materials Project"}, {"formula": "O2", "share_of_atoms": 0.111}, {"formula": "Fe2O3", "space_group": "R-3c", "share_of_atoms": 0.093, "formation_energy_eV_per_atom": -1.703, "structure_is_from": "the Materials Project"}], "energy_above_that_mixture_meV_per_atom": 140}, "structure": {"cell": {"a": 4.913, "b": 8.123, "c": 8.956, "beta": 96.36}, "sites": [["Cu", "4a", 0, 0, 0], ["Fe", "4e", 0, 0.3332, 0.25], ["As", "4e", 0, 0.668, 0.25], ["O", "8f", 0.1106, 0.4998, 0.1377], ["O", "8f", 0.1585, 0.1802, 0.6358], ["O", "8f", 0.1676, 0.1779, 0.1366]], "relaxed_in": "r²SCAN+U (U = 3 eV on Cu and 2.5 eV on Fe)", "before_relaxation": {"source": "a calculated one from the Alexandria database", "space_group": "P-31c", "cell": {"a": 4.933, "c": 8.728}, "sites": [["Cu", "2b", 0, 0, 0], ["Fe", "2c", "1/3", "2/3", 0.25], ["As", "2d", "2/3", "1/3", 0.25], ["O", "12i", 0.0128, 0.3611, 0.6316]]}}, "notes_on_the_results": {"notes": ["The crystal's relaxation began in space group P-31c with 18 atoms in the primitive cell, and didn't keep that symmetry.", "Through its 6 O, Cu shares corners with 6 Fe and 6 As. Through its 6 O, Fe shares edges with 3 As, and corners with 6 Cu. Through its 6 O, As shares edges with 3 Fe, and corners with 6 Cu.", "The magnetic order is undecided, since the lowest states are too close to rank with confidence.", "Against the structure on which the magnetic orders were first compared, the lowest one's relaxation strains the crystal by up to 5.4% and shifts atoms by up to 0.11 Å.", "Occupations of the d shells' natural orbitals, out of 1 for each spin, with U = 3 eV on Cu and 2.5 eV on Fe: Cu, majority 1.00 × 2, 0.99 × 2, 0.98 and minority 0.99 × 3, 0.98, 0.28; Fe, majority 0.99 × 3, 0.66 × 2 and minority 0.44, 0.41, 0.26, 0.24, 0.22.", "The electrons with a U may settle in several states, and this is the lowest that a search found in this cell. The orbitals with a U have less symmetry than the starting structure, and the atoms were free to follow."]}, "run_times": {"relaxation_and_ground_state": ["The learned potential PET-OMat, first guess at the structure, which DFT may not use (18 atoms): 13 s on 4 vCPUs (AMD EPYC).", "r²SCAN+U single point (18 atoms, 75 k-points, spin-polarised): 22 s on 4 vCPUs (AMD EPYC).", "r²SCAN+U single point (36 atoms, 128 k-points, spin-polarised): 3.5 min on 32 vCPUs (Intel Xeon).", "r²SCAN+U single point, 7 runs (36 atoms, spin-polarised, light settings): from 16 s (18 k-points) to 71 s (54 k-points) on 16 vCPUs (AMD EPYC), summing to 3.1 min.", "r²SCAN+U search for the lowest filling of the orbitals, 4 runs (spin-polarised, light settings): from 22 s to 4.4 min (both of those: 18 atoms, 18 k-points) on 4 vCPUs (AMD EPYC), summing to 6.3 min.", "r²SCAN+U single point, 12 runs (18 atoms): from 12 s (48 k-points, light settings) to 47 s (75 k-points, spin-polarised) on 4 vCPUs (AMD EPYC), summing to 4.8 min.", "r²SCAN+U single point, 40 runs (spin-polarised): from 10 s (36 atoms, 24 k-points, light settings) to 69 s (36 atoms, 90 k-points, light settings) on 16 vCPUs (AMD EPYC), summing to 17 min.", "r²SCAN+U relaxation, 10 runs (spin-polarised): from 26 s (18 atoms, 60 k-points, 12 steps) to 4.2 min (36 atoms, 128 k-points, 10 steps) on 16 vCPUs (AMD EPYC), summing to 15 min.", "r²SCAN+U single point with band energies, 3 runs (36 atoms, 128 k-points, spin-polarised): from 68 s (bands at 45 k-points) to 74 s (bands at 83 k-points) on 16 vCPUs (AMD EPYC), summing to 3.6 min.", "Together these used 13 vCPU-hours."]}}